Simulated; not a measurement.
{"formula": "Zr5RuRh4", "space_group": "P4/mmm", "property": "Mössbauer parameters", "of": {"nucleus": "99Ru"}, "method": {"name": "r²SCAN", "program": "dft", "known_error": "In our tests its isomer shifts missed 11 measured ones by 0.06 mm/s on average, of a range of 1.9."}, "notes": ["The parameters are for atoms at rest. Velocities are for the γ ray of 89.4 keV. The coupling is eQVzz, for the excited level's tabulated quadrupole moment Q of +231 mb (Stone, IAEA, INDC(NDS)-0833, 2021).", "The isomer shift is against Ru metal, from the density at the nucleus by a straight line that is fitted to the measured shifts of 11 sites. Four of those are complex ions, which we calculated in salts of our own choice. We haven't compared this nucleus's calculated couplings with measured ones."], "structure": {"cell": {"a": 3.254, "c": 16.61}, "sites": [["Zr", "1a", 0, 0, 0], ["Zr", "2g", 0, 0, 0.2006], ["Zr", "2g", 0, 0, 0.4013], ["Ru", "1d", 0.5, 0.5, 0.5], ["Rh", "2h", 0.5, 0.5, 0.1012], ["Rh", "2h", 0.5, 0.5, 0.3017]], "relaxed_in": "r²SCAN", "starting_structure": "a calculated one from the Alexandria database"}, "values": {"sites": {"Ru": {"isomer_shift_mm_per_s": -0.02, "quadrupole_coupling_mm_per_s": 0.13, "Vzz_1e21_V_per_m2": 1.72, "asymmetry": 0, "Vzz_axis": "along c"}}}, "ground_state": {"method": "r²SCAN", "program": "dft", "energy_above_hull_meV_per_atom": 62, "magnetic_order": "none"}, "notes_on_the_results": {"notes": ["By Löwdin's projections, Ru's d orbitals hold 7.43 electrons, and dxy + dx²−y² − (dxz + dyz)/2 − dz² is −0.05, with z along the axis of Vzz. These counts move charge from anions to cations, so they compare only between sites with like neighbours, and to about 0.03 electron. A positive imbalance makes Vzz more positive, but uneven p orbitals, which aren't counted, often outweigh it."]}, "run_times": {"this_property": ["r²SCAN single point with electric field gradients, 2 runs (10 atoms): 8 s (1,176 k-points) and 21 s (2,352 k-points) on 16 vCPUs (AMD EPYC).", "r²SCAN single point (10 atoms, 484 k-points): 35 s on 4 vCPUs (Intel Xeon).", "Together these used 10 vCPU-minutes."]}}